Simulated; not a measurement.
{"formula": "K2PtCl6", "space_group": "I4/m", "property": "band gap", "method": {"name": "HSE06, without phonons or spin–orbit coupling, but for the values that name the coupling", "program": "dft", "known_error": "We have no test on such crystals, and in our tests on nine compounds of Pd, Pt or Ir without moments, none an oxide, fluoride or chloride, HSE06 missed the measured gap by 0.3 eV on average, either way."}, "notes": ["If this gap lies between the filled and the empty d levels of Pt, excitations within that shell can absorb light far below it.", "The change that spin–orbit coupling makes to the gap is from HSE06 made self-consistent with it.", "Coordinates of k are in the reciprocal axes of the conventional cell."], "structure": {"cell": {"a": 6.814, "c": 9.717}, "sites": [["K", "4d", 0, 0.5, 0.25], ["Pt", "2a", 0, 0, 0], ["Cl", "4e", 0, 0, 0.2395], ["Cl", "8h", 0.2253, 0.2566, 0]], "relaxed_in": "r²SCAN+rVV10", "starting_structure": "a calculated one from the Open Quantum Materials Database"}, "values": {"band_gap_eV": 3.08, "gap_type": "direct", "valence_top_at": "zone-boundary point k = (0.5, 0.5, 0)", "conduction_bottom_at": "zone-boundary point k = (0.5, 0.5, 0)", "least_direct_gap_eV": 3.08, "band_gap_with_spin_orbit_eV": 2.98, "least_direct_gap_with_spin_orbit_eV": 2.98}, "ground_state": {"method": "r²SCAN+rVV10", "program": "dft", "energy_above_hull_meV_per_atom": 0, "band_gap_eV": 1.97, "band_gap_with_spin_orbit_eV": 1.85, "magnetic_order": "none"}, "notes_on_the_results": {"notes": ["The valence bands are as high at the zone-boundary point k = (0.5, 0.5, 0.5), to within 0.01 eV."]}, "run_times": {"this_property": ["HSE06 single point (9 atoms, 4×4×4 k-mesh): 17 s on 16 vCPUs (Intel Xeon).", "HSE06 single point with band energies (9 atoms, 16 k-points, bands at 1 k-point): 9 s on 16 vCPUs (Intel Xeon).", "HSE06+SOC single point with band energies (9 atoms, 16 k-points, bands at 1 k-point): 44 s on 16 vCPUs (Intel Xeon).", "Together these used 19 vCPU-minutes."]}}